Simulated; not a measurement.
{"formula": "YFePt6", "space_group": "P4/mmm", "property": "relaxed structure and formation energy", "method": {"name": "r²SCAN", "program": "our DFT code", "known_error": "On magnetic metals in our tests, it missed measured formation enthalpies by 0.08 eV per atom and volumes by 2% on average. Its competing phases and elements may have used any of our builds. Put on one zero, their energies agreed within 0.13 meV per atom in nine of ten, but about one magnetic run in fifty ended in another state."}, "notes": ["A learned potential took the relaxation's first steps, and DFT finished it. No distortion of lower symmetry was looked for, except any that an order of spins or orbitals brings, so the crystal may be unstable against one.", "The values with spin–orbit coupling rest on a further run, with no atom moved and the spins started along c. All the others leave it out. In our tests on six compounds, our DFT code and VASP differed by 0.01 eV per atom on average in the coupling's effect on the formation energy.", "The hull is built from a list of measured and predicted phases of these elements, in the same method. Most of those were relaxed by a learned potential and then loosely by DFT, which in a few left the potential's cell as it was.", "In our tests the cohesive energies of 22 transition metals missed by 0.4 eV per atom on average, and a compound carries its elements' errors in proportion.", "The states at the Fermi level are averaged over about 0.1 eV.", "A label such as Pt1 counts that element's sites, in the structure's order.", "The formation energy is relative to hcp Y (ferromagnetic in r²SCAN, unlike the real metal; the moments lower that metal by about 40 meV per Y atom), ferromagnetic bcc Fe and fcc Pt.", "Our list of phases has no other structure of this formula, so none was compared.", "r²SCAN puts the magnetic metals Cr, Fe and Co too low in energy beside many of their compounds, so one that has been made can seem unstable, most of all where that element is among its competing phases. In our tests, the formation energies of CoSb, Co₂P, Zr₂Co, HfCo₂, FeGe, FeSi and Cr₃Si lay about 0.1 to 0.2 eV per atom above measured ones, but those of Pt's alloys with Cr or Fe (CrPt₃, FePt, FePt₃ and Fe₃Pt) lay about as far below.", "r²SCAN can give a metal moments that are too large, or that the real one lacks, and can choose the wrong order."], "values": {"formation_energy_eV_per_atom": -0.657, "energy_above_hull_meV_per_atom": 20, "cohesive_energy_eV_per_atom": 6.02, "band_gap_eV": 0.0, "states_at_fermi_level_per_eV_per_atom": 0.61, "unenhanced_sommerfeld_coefficient_mJ_per_K2_per_mol_of_atoms": 1.45, "density_g_per_cm3": 17.1, "volume_Å3_per_atom": 15.97, "magnetic_order": "ferromagnetic", "kind_of_order_is_decided_in_this_method": true, "net_moment_μB_per_formula_unit": 5.11, "formation_energy_with_spin_orbit_eV_per_atom": -0.624, "band_gap_with_spin_orbit_eV": 0.0, "states_at_fermi_level_with_spin_orbit_per_eV_per_atom": 0.64, "dimensions_of_bonding": 3, "is_polar": false, "nearest_neighbours_Å": {"Fe–Pt": 2.73, "Pt–Pt": 2.73, "Y–Pt": 2.83}, "neighbours": {"Y": "12 Pt (4 at 2.83 and 8 at 2.92 Å) [cuboctahedron]", "Fe": "12 Pt (8 at 2.73 and 4 at 2.83 Å) [cuboctahedron]", "Pt1": "4 Y at 2.83 Å and 8 Pt at 2.92 Å [cuboctahedron]", "Pt2": "8 Pt at 2.73 Å and 4 Fe at 2.83 Å [cuboctahedron]", "Pt3": "2 Fe at 2.73 Å, 8 Pt (2 at 2.73, 4 at 2.83 and 2 at 2.92 Å) and 2 Y at 2.92 Å [cuboctahedron]"}, "shortest_distances_of_other_pairs_Å": {"Y–Fe": 3.98}, "lowest_mixture_of_other_formulas": [{"formula": "FePt3", "space_group": "Pm-3m", "share_of_atoms": 0.5, "formation_energy_eV_per_atom": -0.297, "structure_is_from": "the Materials Project"}, {"formula": "YPt3", "space_group": "Pm-3m", "share_of_atoms": 0.5, "formation_energy_eV_per_atom": -1.057, "structure_is_from": "the Materials Project"}], "energy_above_that_mixture_meV_per_atom": 20}, "structure": {"cell": {"a": 4.007, "c": 7.956}, "sites": [["Y", "1a", 0, 0, 0], ["Fe", "1b", 0, 0, 0.5], ["Pt", "1c", 0.5, 0.5, 0], ["Pt", "1d", 0.5, 0.5, 0.5], ["Pt", "4i", 0, 0.5, 0.2678]], "relaxed_in": "r²SCAN", "before_relaxation": {"source": "a calculated one from the Alexandria database", "space_group": "P4/mmm", "cell": {"a": 4.035, "c": 8.027}, "sites": [["Y", "1a", 0, 0, 0], ["Fe", "1b", 0, 0, 0.5], ["Pt", "1c", 0.5, 0.5, 0], ["Pt", "1d", 0.5, 0.5, 0.5], ["Pt", "4i", 0, 0.5, 0.2677]]}}, "run_times": {"relaxation_and_ground_state": ["The learned potential PET-OMat, first guess at the structure, which DFT may not use (8 atoms): 9 s on 4 vCPUs (AMD EPYC).", "Our DFT code, r²SCAN single point, 9 runs: from 9 s (8 atoms, 294 k-points, light settings) to 36 s (16 atoms, 144 k-points, spin-polarised, light settings) on 4 vCPUs (AMD EPYC), summing to 3.0 min.", "Our DFT code, r²SCAN single point, 5 runs (spin-polarised): from 13 s (16 atoms, 144 k-points, light settings) to 61 s (32 atoms, 162 k-points) on 16 vCPUs, summing to 2.2 min.", "Our DFT code, r²SCAN relaxation, 2 runs (spin-polarised, 4 steps): 11 s (8 atoms, 294 k-points) and 19 s (16 atoms, 150 k-points) on 16 vCPUs (AMD EPYC).", "Our DFT code, r²SCAN single point with band energies (8 atoms, 648 k-points, bands at 160 k-points, spin-polarised): 15 s on 16 vCPUs (AMD EPYC).", "Our DFT code, r²SCAN single point with density of states (8 atoms, 144 k-points, 1,152-point k-mesh for the density of states, spin-polarised): 10 s on 16 vCPUs (AMD EPYC).", "Our DFT code, r²SCAN+SOC single point with density of states (8 atoms, 144 k-points, 1,152-point k-mesh for the density of states): 27 s on 16 vCPUs (AMD EPYC).", "Together these used 70 vCPU-minutes."]}}